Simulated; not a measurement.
{"fragment": "CH3", "formula": "CH3", "face": "Al₃Ti(110)", "about": "Part of a network of reactions for the thermal atomic layer deposition of Al3Ti on itself. The slab was cut from the crystal at rev-vdW-DF2's lattice (a = 3.833, c = 8.610 Å), and is 8.1 Å thick, with its lowest 57% of atoms held and Al outermost. In rev-vdW-DF2 it had the lowest surface energy of 23 endings of 9 low-index faces that aren't polar, each in its smallest cell, at chemical potentials midway between those of the film's equilibria with its two neighbouring solids. In rev-vdW-DF2's tests of this slab with Cl, CO and an adatom, a finer k-mesh than the energies' moved an energy of adsorption by up to 0.03 eV (1.9%), a wider cell (where the site was the same) by 0.007 eV (0.5%), and more held layers by 0.07 eV (4.5%), where the percentages are of those energies' mean size.", "method": "Plane-wave PAW DFT. rev-vdW-DF2 made the structures and vibrations, from starts that learned potentials proposed, and r²SCAN+rVV10, optB88-vdW and RPBE are single points on those structures. optB88-vdW is close kin to rev-vdW-DF2, so their agreement shows little, and RPBE has no dispersion, so it binds large fragments too weakly. A star marks what is adsorbed. Each fragment is alone in its cell on a clean face, where a film that grows is crowded and rough. Energies are electronic, with no zero-point energy unless they say so. The slab is Al66Ti18, with its lowest 48 atoms held, in a cell of 1.40 nm² by 25 Å, with a dipole correction. Its k-mesh is 2×2 shifted for structures and 3×3 shifted for energies, which are extrapolated from a Gaussian smearing of 0.2 eV. Each energy had a search for lower electronic states. rev-vdW-DF2's also tested for a magnet, and the other methods have spin only where it found one. Free molecules and solids were relaxed in rev-vdW-DF2 too, in cells and meshes of their own, and each method has one cutoff for them and the slab. Atoms count as bonded within 1.22 times the sum of their covalent radii plus 0.1 Å, and hollows of different stacking aren't told apart. Wavenumbers are with the slab held still, so by the reduced mass the stretch of a bond to one of its atoms is too low, by up to about half where that atom is much the lighter.", "search": "The learned potential PET-MAD relaxed 32 starts, which were made by docking it at random sites. It then tried 16 changes to the lowest. Another learned potential relaxed 96 more starts. DFT relaxed 3 of the proposed structures.", "known_errors": ["Against 9 binding energies of H, O and small molecules on Ru, Rh and Ir, derived from measurements, the mean absolute error was 0.33 eV (29% of the mean size) in rev-vdW-DF2, 0.49 (43%) in r²SCAN+rVV10, 0.33 (29%) in optB88-vdW and 0.29 (25%) in RPBE. In rev-vdW-DF2, all of them were too strong. RPBE's error is mostly that of NH₃ and two alkanes, which it binds too weakly or not at all. In rev-vdW-DF2, 7 differences between them of over 0.2 eV (0.61 on average) were 25% off, and 100% had the right sign. So rev-vdW-DF2 missed our pass mark (0.2 eV and 25%, with differences under 50% off and 85% right in sign). Trends between faces are barely tested. No measured case had a halogen, a precursor or a large ligand, or was on Mo or a compound.", "A random 75 early fragments were searched again, about three times as hard and from another seed. In rev-vdW-DF2 that found a state over 0.1 eV lower (3% of a mean formation energy) in 6 of them, by at most 0.8 eV. The larger ones among them had had about 50 to 65 starts on PET-MAD, where later ones have 112."], "adsorption_energy_eV": {"reaction": "CH3(g) → CH3*", "unpaired_electrons_in_the_gas": 1, "rev-vdW-DF2": -1.94, "r²SCAN+rVV10": -1.76, "optB88-vdW": -1.95, "RPBE": -1.61, "range": "0.34 eV, 19% of their mean size (0.19 eV without RPBE)", "signs": "agree"}, "formation_energy_eV": {"reaction": "CH4(g) → CH3* + 0.5 H2(g)", "rev-vdW-DF2": 0.52, "r²SCAN+rVV10": 0.59, "optB88-vdW": 0.46, "RPBE": 0.76, "range": "0.30 eV, 52% of their mean size (0.13 eV without RPBE)", "signs": "agree"}, "desorption": {"about": "Whole, by detailed balance with an ideal gas, assuming that every collision sticks with no barrier, on 15 sites a nm². It may react sooner. The adsorbate's atoms vibrate harmonically on a rigid slab, with imaginary modes and those under 50 cm⁻¹ raised to that, which understates the entropy of what is loosely bound.", "°C": [200, 300, 400], "rev-vdW-DF2_zero_point_change_on_adsorbing_eV": 0.13, "free_energy_of_adsorption_at_10_Pa_eV": {"rev-vdW-DF2": [-0.81, -0.59, -0.38], "r²SCAN+rVV10": [-0.63, -0.41, -0.2], "optB88-vdW": [-0.82, -0.6, -0.39], "RPBE": [-0.48, -0.26, -0.05]}, "log10_rate_constant_per_s": {"rev-vdW-DF2": [-4.3, -0.9, 1.4], "r²SCAN+rVV10": [-2.4, 0.7, 2.8], "optB88-vdW": [-4.4, -1.0, 1.3], "RPBE": [-0.8, 2.0, 3.9], "range": [3.6, 3.0, 2.6], "range_without_RPBE": [2.0, 1.7, 1.5]}}, "in_rev-vdW-DF2": {"bonded": "C to 1 Al", "bonds_to_the_slab_Å": {"C1–Al(s)": [2.01]}, "own_bonds_Å": {"C1–H2": 1.1, "C1–H3": 1.1, "C1–H4": 1.1}, "bader_charge_e": -0.71, "bader_charges_e": {"C1": -0.68, "H2": -0.01, "H3": -0.01, "H4": -0.01}, "work_function_eV": {"clean": 4.3, "with_it": 4.41}, "largest_move_of_a_slab_atom_Å": 0.3, "wavenumbers_cm-1": "35 73 82 452 598 627 1142 1388 1394 2918 2995 3008", "structure_Å": "C1 0.00 0.00 2.31; H2 0.59 -0.86 2.67; H3 0.48 0.92 2.69; H4 -1.01 -0.08 2.75; Al(s) -0.04 0.00 0.30"}, "run_times": ["a search for a fragment's poses with the learned potential PET-MAD (88 atoms): 124 s on 16 vCPUs (AMD EPYC).", "relaxations with a learned potential, and not DFT (88 atoms): 11 s on one shared H100.", "rev-vdW-DF2 relaxation of a slab, 4 runs (84 to 88 atoms): 22 to 170 s each on 16 vCPUs (AMD EPYC, Intel Xeon).", "rev-vdW-DF2 single point on a slab, with a search for lower electronic states, 3 runs (84 to 88 atoms): 16 to 228 s each on 16 vCPUs (AMD EPYC).", "r²SCAN+rVV10 single point on a slab, with a search for lower electronic states, 2 runs (84 to 88 atoms): 87 to 127 s each on 16 vCPUs (AMD EPYC).", "optB88-vdW single point on a slab, with a search for lower electronic states, 2 runs (84 to 88 atoms): 23 to 46 s each on 16 vCPUs (AMD EPYC).", "RPBE single point on a slab, with a search for lower electronic states, 2 runs (84 to 88 atoms): 21 to 24 s each on 16 vCPUs (AMD EPYC).", "rev-vdW-DF2 force constants of an adsorbate by finite differences in the DFT code (88 atoms): 542 s on 16 vCPUs (AMD EPYC)."]}